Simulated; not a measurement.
{"series": "Responses to fields and strains: ZrO2 with n Ce on cation sites, in a cell of 32 formula units, as a (001) film at +2% strain", "what_changes": "the number n", "about": "These values are gathered from the members' own records, and the series may have further members that aren't given here. A pair of members is compared in the methods that have both. The methods disagree on it if two put it in opposite orders, each by more than any stated margin, and it's otherwise too close to tell if one is within that margin. Signs are counted likewise. A percentage is null where the mean size is within the margin. Agreement between methods doesn't show that they're right.", "quantities": [{"quantity": "the polar phase's static permittivity normal to the film", "methods_and_checks": ["DFT, for one domain at 0 K, from structures that the learned potential PET-MAD proposed. Each functional has its own relaxations. Against measurements, the static permittivity of stress-free cells in r²SCAN+rVV10 had errors of −31 to +145% (8 values) in HfO2 and its alloys and −11 to +27% (6 values) in ZrO2 and its alloys."], "members": [{"member": "n = 0 (Zr32O64)", "r²SCAN+rVV10": 28.6, "r²SCAN": 29.8, "PBEsol": 29.5, "LDA": 27.0}, {"member": "n = 2 (Zr30Ce2O64)", "r²SCAN+rVV10": 30.7, "r²SCAN": 32.0, "PBEsol": 31.6, "LDA": 29.1}, {"member": "n = 4 (Zr28Ce4O64)", "r²SCAN+rVV10": 33.6, "r²SCAN": 35.2, "PBEsol": 34.6, "LDA": 32.0}], "agreement": {"margin": 0.3, "all methods": {"on_each_member's_sign": {"agree": 3, "disagree": 0}, "on_each_pair's_order": {"agree": 3, "disagree": 0}}, "r²SCAN against r²SCAN+rVV10": {"on_each_member's_sign": {"agree": 3, "disagree": 0}, "on_each_pair's_order": {"agree": 3, "disagree": 0}, "mean_difference": 1.37, "mean_absolute_difference_as_percent_of_the_mean_size": 4.4, "mean_absolute_difference_in_changes_between_members_as_percent_of_their_mean_size": 8.0}, "PBEsol against r²SCAN+rVV10": {"on_each_member's_sign": {"agree": 3, "disagree": 0}, "on_each_pair's_order": {"agree": 3, "disagree": 0}, "mean_difference": 0.933, "mean_absolute_difference_as_percent_of_the_mean_size": 3.0, "mean_absolute_difference_in_changes_between_members_as_percent_of_their_mean_size": 2.0}, "LDA against r²SCAN+rVV10": {"on_each_member's_sign": {"agree": 3, "disagree": 0}, "on_each_pair's_order": {"agree": 3, "disagree": 0}, "mean_difference": -1.6, "mean_absolute_difference_as_percent_of_the_mean_size": 5.2, "mean_absolute_difference_in_changes_between_members_as_percent_of_their_mean_size": 0.0}}}, {"quantity": "the polar phase's e33, in C/m²", "methods_and_checks": ["DFT, for one domain at 0 K, from structures that the learned potential PET-MAD proposed. Each functional has its own relaxations. Signs are for an axis along the polarisation, as counted from the fluorite structure. This quantity wasn't checked against measurements in HfO2 or ZrO2."], "members": [{"member": "n = 0 (Zr32O64)", "r²SCAN+rVV10": -2.28, "r²SCAN": -2.16, "PBEsol": -2.19, "LDA": -2.35}, {"member": "n = 2 (Zr30Ce2O64)", "r²SCAN+rVV10": -2.37, "r²SCAN": -2.23, "PBEsol": -2.26, "LDA": -2.43}, {"member": "n = 4 (Zr28Ce4O64)", "r²SCAN+rVV10": -2.5, "r²SCAN": -2.36, "PBEsol": -2.35, "LDA": -2.53}], "agreement": {"margin": 0.015, "all methods": {"on_each_member's_sign": {"agree": 3, "disagree": 0}, "on_each_pair's_order": {"agree": 3, "disagree": 0}}, "r²SCAN against r²SCAN+rVV10": {"on_each_member's_sign": {"agree": 3, "disagree": 0}, "on_each_pair's_order": {"agree": 3, "disagree": 0}, "mean_difference": 0.133, "mean_absolute_difference_as_percent_of_the_mean_size": 5.6, "mean_absolute_difference_in_changes_between_members_as_percent_of_their_mean_size": 9.1}, "PBEsol against r²SCAN+rVV10": {"on_each_member's_sign": {"agree": 3, "disagree": 0}, "on_each_pair's_order": {"agree": 3, "disagree": 0}, "mean_difference": 0.117, "mean_absolute_difference_as_percent_of_the_mean_size": 4.9, "mean_absolute_difference_in_changes_between_members_as_percent_of_their_mean_size": 27.3}, "LDA against r²SCAN+rVV10": {"on_each_member's_sign": {"agree": 3, "disagree": 0}, "on_each_pair's_order": {"agree": 3, "disagree": 0}, "mean_difference": -0.0533, "mean_absolute_difference_as_percent_of_the_mean_size": 2.2, "mean_absolute_difference_in_changes_between_members_as_percent_of_their_mean_size": 18.2}}}, {"quantity": "the polar phase's d33 with its plane clamped, in pm/V", "methods_and_checks": ["DFT, for one domain at 0 K, from structures that the learned potential PET-MAD proposed. Each functional has its own relaxations. Signs are for an axis along the polarisation, as counted from the fluorite structure. This quantity wasn't checked against measurements in HfO2 or ZrO2."], "members": [{"member": "n = 0 (Zr32O64)", "r²SCAN+rVV10": -6.64, "r²SCAN": -6.19, "PBEsol": -6.59, "LDA": -6.95}, {"member": "n = 2 (Zr30Ce2O64)", "r²SCAN+rVV10": -7.11, "r²SCAN": -6.59, "PBEsol": -6.98, "LDA": -7.38}, {"member": "n = 4 (Zr28Ce4O64)", "r²SCAN+rVV10": -7.65, "r²SCAN": -7.16, "PBEsol": -7.37, "LDA": -7.71}], "agreement": {"margin": 0.05, "all methods": {"on_each_member's_sign": {"agree": 3, "disagree": 0}, "on_each_pair's_order": {"agree": 3, "disagree": 0}}, "r²SCAN against r²SCAN+rVV10": {"on_each_member's_sign": {"agree": 3, "disagree": 0}, "on_each_pair's_order": {"agree": 3, "disagree": 0}, "mean_difference": 0.487, "mean_absolute_difference_as_percent_of_the_mean_size": 6.8, "mean_absolute_difference_in_changes_between_members_as_percent_of_their_mean_size": 6.9}, "PBEsol against r²SCAN+rVV10": {"on_each_member's_sign": {"agree": 3, "disagree": 0}, "on_each_pair's_order": {"agree": 3, "disagree": 0}, "mean_difference": 0.153, "mean_absolute_difference_as_percent_of_the_mean_size": 2.1, "mean_absolute_difference_in_changes_between_members_as_percent_of_their_mean_size": 22.8}, "LDA against r²SCAN+rVV10": {"on_each_member's_sign": {"agree": 3, "disagree": 0}, "on_each_pair's_order": {"agree": 3, "disagree": 0}, "mean_difference": -0.213, "mean_absolute_difference_as_percent_of_the_mean_size": 3.0, "mean_absolute_difference_in_changes_between_members_as_percent_of_their_mean_size": 24.8}}}, {"quantity": "the tetragonal phase's static permittivity normal to the film, with its fourfold axis in the film's plane", "methods_and_checks": ["DFT, for one domain at 0 K, from structures that the learned potential PET-MAD proposed. Each functional has its own relaxations. Against measurements, the static permittivity of stress-free cells in r²SCAN+rVV10 had errors of −31 to +145% (8 values) in HfO2 and its alloys and −11 to +27% (6 values) in ZrO2 and its alloys."], "members": [{"member": "n = 0 (Zr32O64)", "note": "In every method the tetragonal cell has distorted with the cell's own period, and only 0% of the Hf and Zr that could have eight bonds keep them. That can halve its permittivity.", "r²SCAN+rVV10": 20.3, "r²SCAN": 20.7, "LDA": 19.7}, {"member": "n = 2 (Zr30Ce2O64)", "note": "In every method the tetragonal cell has distorted with the cell's own period, and only 0% of the Hf and Zr that could have eight bonds keep them. That can halve its permittivity.", "r²SCAN+rVV10": 21.6, "r²SCAN": 21.9, "PBEsol": 22.0, "LDA": 20.8}, {"member": "n = 4 (Zr28Ce4O64)", "note": "In every method the tetragonal cell has distorted with the cell's own period, and only 0% of the Hf and Zr that could have eight bonds keep them. That can halve its permittivity.", "r²SCAN+rVV10": 22.6, "r²SCAN": 22.9, "PBEsol": 22.8, "LDA": 21.8}], "agreement": {"margin": 0.2, "all methods": {"on_each_member's_sign": {"agree": 3, "disagree": 0}, "on_each_pair's_order": {"agree": 3, "disagree": 0}}, "r²SCAN against r²SCAN+rVV10": {"on_each_member's_sign": {"agree": 3, "disagree": 0}, "on_each_pair's_order": {"agree": 3, "disagree": 0}, "mean_difference": 0.333, "mean_absolute_difference_as_percent_of_the_mean_size": 1.6, "mean_absolute_difference_in_changes_between_members_as_percent_of_their_mean_size": 4.3}, "LDA against r²SCAN+rVV10": {"on_each_member's_sign": {"agree": 3, "disagree": 0}, "on_each_pair's_order": {"agree": 3, "disagree": 0}, "mean_difference": -0.733, "mean_absolute_difference_as_percent_of_the_mean_size": 3.4, "mean_absolute_difference_in_changes_between_members_as_percent_of_their_mean_size": 8.7}, "PBEsol against r²SCAN+rVV10": {"on_each_member's_sign": {"agree": 2, "disagree": 0}, "on_each_pair's_order": {"agree": 1, "disagree": 0}, "mean_difference": 0.3, "mean_absolute_difference_as_percent_of_the_mean_size": 1.4, "mean_absolute_difference_in_changes_between_members_as_percent_of_their_mean_size": 20.0}}}, {"quantity": "the monoclinic phase's static permittivity normal to the film, with its long axis (when stress-free) in the film's plane and its twofold axis in the film's plane", "methods_and_checks": ["DFT, for one domain at 0 K, from structures that the learned potential PET-MAD proposed. Each functional has its own relaxations. Against measurements, the static permittivity of stress-free cells in r²SCAN+rVV10 had errors of −31 to +145% (8 values) in HfO2 and its alloys and −11 to +27% (6 values) in ZrO2 and its alloys."], "members": [{"member": "n = 0 (Zr32O64)", "r²SCAN+rVV10": 22.2, "r²SCAN": 22.6, "PBEsol": 23.3, "LDA": 22.0}, {"member": "n = 2 (Zr30Ce2O64)", "r²SCAN+rVV10": 23.0, "r²SCAN": 23.5, "PBEsol": 24.0, "LDA": 22.7}, {"member": "n = 4 (Zr28Ce4O64)", "r²SCAN+rVV10": 24.0, "r²SCAN": 24.3, "PBEsol": 24.8, "LDA": 23.5}], "agreement": {"margin": 0.2, "all methods": {"on_each_member's_sign": {"agree": 3, "disagree": 0}, "on_each_pair's_order": {"agree": 3, "disagree": 0}}, "r²SCAN against r²SCAN+rVV10": {"on_each_member's_sign": {"agree": 3, "disagree": 0}, "on_each_pair's_order": {"agree": 3, "disagree": 0}, "mean_difference": 0.4, "mean_absolute_difference_as_percent_of_the_mean_size": 1.7, "mean_absolute_difference_in_changes_between_members_as_percent_of_their_mean_size": 11.1}, "PBEsol against r²SCAN+rVV10": {"on_each_member's_sign": {"agree": 3, "disagree": 0}, "on_each_pair's_order": {"agree": 3, "disagree": 0}, "mean_difference": 0.967, "mean_absolute_difference_as_percent_of_the_mean_size": 4.2, "mean_absolute_difference_in_changes_between_members_as_percent_of_their_mean_size": 16.7}, "LDA against r²SCAN+rVV10": {"on_each_member's_sign": {"agree": 3, "disagree": 0}, "on_each_pair's_order": {"agree": 3, "disagree": 0}, "mean_difference": -0.333, "mean_absolute_difference_as_percent_of_the_mean_size": 1.4, "mean_absolute_difference_in_changes_between_members_as_percent_of_their_mean_size": 16.7}}}]}